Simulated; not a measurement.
{"formula": "Pd7Cu4In", "space_group": "P-1", "property": "orbital make-up of the electronic states", "method": {"name": "r²SCAN, with Löwdin's projections of the states", "program": "our DFT code", "known_error": "In our tests on 61 crystals, our DFT code and VASP agreed within 0.05 eV on a centre and 1 point on a share nine times in ten, but another choice of orbitals often changes a share by 10 to 60% of itself, and typically moves a centre by 0.1 eV, or by 0.3 for an early metal's d and 0.7 for a metal's p."}, "notes": ["Our DFT code projects the states on free atoms' orbitals, made orthogonal by Löwdin's method, and our own script averages over energy, so counts and shares are approximate.", "A shell's centre is the mean energy of the middle 80% of its filled states, over all its element's atoms, and its marks are the means around their 10% and 90% points. Its count includes its share of the bonds, so a formally empty shell has one too.", "Energies are from the Fermi level, and states are counted down to −12 eV, or −17 for In 5s and In 5p. A shell may have gaps between its marks, so its centre is a mean and needn't be a level. Weight in a distant band can pull a mark far out, and the centre too.", "Densities of states are of both spins, and are converged to about 5%, except beside narrow peaks and in dips. Those at the Fermi level are averaged over about 0.1 eV, so beside a steep edge they take in its tail.", "The rest of the states lies in shells that aren't named, such as most elements' outer s, or in no orbital, as between the atoms. Most metals' empty p shells aren't projected on, so their neighbours' counts and shares take in part of that weight.", "These states are calculated without spin–orbit coupling, which would split In 5p."], "structure": {"cell": {"a": 4.745, "b": 5.434, "c": 7.185, "alpha": 76.99, "beta": 71.9, "gamma": 88.93}, "sites": [["Pd", "1a", 0, 0, 0], ["Pd", "2i", 0.1708, 0.4161, 0.3428], ["Pd", "2i", 0.3242, 0.8365, 0.6584], ["Pd", "2i", 0.4955, 0.2457, 0.9979], ["Cu", "2i", 0.1676, 0.9167, 0.3324], ["Cu", "2i", 0.3449, 0.3281, 0.6598], ["In", "1c", 0, 0.5, 0]], "relaxed_in": "r²SCAN", "starting_structure": "a calculated one from the Alexandria database"}, "values": {"filled_shells": {"Pd 4d": {"electrons_per_atom": 9.4, "centre_eV": -2.65, "lower_mark_eV": -4.6, "upper_mark_eV": -0.7}, "Cu 3d": {"electrons_per_atom": 9.8, "centre_eV": -2.21, "lower_mark_eV": -3.8, "upper_mark_eV": -1.0}, "In 5s": {"electrons_per_atom": 1.1, "centre_eV": -6.64, "lower_mark_eV": -8.1, "upper_mark_eV": -1.9}, "In 5p": {"electrons_per_atom": 2.1, "centre_eV": -3.84, "lower_mark_eV": -5.8, "upper_mark_eV": -1.1}}, "states_at_the_fermi_level_per_eV_per_atom": 0.38, "mean_states_per_eV_per_atom_in_ranges_from_the_fermi_level": {"−1.5 to 0 eV": 1.59, "−0.3 to 0 eV": 0.46, "0 to 0.3 eV": 0.32, "0 to 1.5 eV": 0.3}, "shares_at_the_fermi_level_percent": {"Pd 4d": 57, "Cu 3d": 11, "In 5p": 7, "In 5s": 2, "the rest": 24}, "states_at_the_fermi_level_per_eV_per_atom_of_its_element": {"Pd 4d": 0.37, "Cu 3d": 0.12, "In 5s": 0.083, "In 5p": 0.34}}, "ground_state": {"method": "r²SCAN", "program": "our DFT code", "energy_above_hull_meV_per_atom": 49, "magnetic_order": "none"}, "notes_on_the_results": {"notes": ["Within 1.5 eV of the Fermi level the density of states, per eV and atom and averaged over about 0.1 eV, is highest (2.39) at −1.40 eV. Within 1.5 eV of the Fermi level it is lowest (0.26) at +1.45 eV."]}, "run_times": {"this_property": ["Our DFT code, r²SCAN single point with density of states (12 atoms, 336 k-points, 1,950-point k-mesh for the density of states): 2.0 min on 16 vCPUs (AMD EPYC)."]}}